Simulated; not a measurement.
{"material": "amorphous Si₀.₉Hf₀.₁O₂ on monolayer WS₂", "family": "amorphous insulators on monolayer channels", "design": {"channel": "WS2", "host": "Si", "guest": "Hf", "share": 0.1, "nitrogen": 0}, "what": "one cell of amorphous Si₀.₉Hf₀.₁O₂", "formula": "Hf4O76Si34", "method": "Quenched from the melt with the learned potential PET-MAD, which also gave the vibrations, and relaxed with its cell in r²SCAN (our DFT code). The gap with vibrations is from one snapshot, so its difference from the gap at rest is noisy. A gap is at Γ. It passes over one filled level for every 20 anions, and up to as many empty ones that are spread over fewer than ten atoms. The optical permittivity is from r²SCAN in VASP.", "check_against_measurements": {"summary": "This method failed its check, against 20 barriers for holes by photoemission on MoS₂ and WS₂ of one or more layers. A change of insulator was 1.31 eV off (root mean square), where 0.5 was allowed and predicting no change gives 1.28. The values were 1.0 eV off, and the worst, one each of TiO₂ and ZnO, 2.5 eV. Three changes of channel on silica were 0.95 eV off, against 0.57. Six conduction edges by internal photoemission were from 0.4 eV too low to 1.4 eV too high. These figures are from before hydrogen was tethered to the anions in the melt. The channel's gap, which the barrier for electrons subtracts, is unchecked, as are the density, the permittivity and the bonds.", "properties": {}}, "caveats": ["By our own rule, a cell is partly crystallised if its cations' strongest Bragg peak is over half a perfect crystal's. Glassy ones have 0.15 to 0.4 of it, and some lie between.", "The hybrid's gaps of these glasses can miss those of real films by about 2 eV either way. Silica's is 9.9 eV against a measured 8.9 (Afanas'ev and Stesmans, 2000)."], "quench_ps": 13.8, "partly_crystallised": false, "density_g_cm3": 2.976, "optical_permittivity_zz": 2.368, "gap_ev": {"r2scan": 5.669, "hse06": 6.816, "dielectric_dependent_pbe0": 9.353, "dielectric_dependent_pbe0_with_vibrations": 9.109}, "cations": {"Hf": {"anions_around": 5.75, "median_bond_angstrom": 2.044}, "Si": {"anions_around": 4.0, "median_bond_angstrom": 1.623}}, "largest_force_left_ev_angstrom": 0.038, "structure_from_learned_potential": {"lattice_angstrom": [[11.798, 0.0, 0.0], [0.0, 11.798, 0.0], [0.0, 0.0, 11.798]], "sites_fractional": [["O", 0.7986, 0.6619, 0.4208], ["O", 0.8845, 0.2769, 0.4479], ["O", 0.9852, 0.6221, 0.9597], ["Si", 0.5331, 0.7965, 0.3545], ["Si", 0.1199, 0.1025, 0.8055], ["O", 0.1554, 0.5998, 0.5787], ["O", 0.7992, 0.1779, 0.2714], ["Si", 0.1496, 0.8619, 0.2198], ["Si", 0.9268, 0.9659, 0.5191], ["O", 0.4121, 0.3362, 0.1346], ["Si", 0.0012, 0.5142, 0.8743], ["O", 0.1697, 0.1031, 0.4626], ["O", 0.8586, 0.7726, 0.0729], ["Si", 0.169, 0.1825, 0.5772], ["Si", 0.4652, 0.8309, 0.9273], ["Si", 0.6694, 0.4797, 0.1582], ["Si", 0.6603, 0.7206, 0.8343], ["O", 0.0549, 0.9193, 0.5125], ["Si", 0.123, 0.6397, 0.7044], ["O", 0.5403, 0.2341, 0.6108], ["O", 0.2698, 0.2748, 0.5728], ["O", 0.4238, 0.8464, 0.4172], ["Si", 0.5362, 0.4927, 0.7867], ["Si", 0.2698, 0.0861, 0.1684], ["O", 0.0142, 0.8685, 0.2051], ["O", 0.4082, 0.8663, 0.0477], ["O", 0.1085, 0.4294, 0.8934], ["Hf", 0.4541, 0.5179, 0.3354], ["O", 0.8955, 0.0535, 0.418], ["Si", 0.9349, 0.1646, 0.6745], ["O", 0.5582, 0.0135, 0.07], ["O", 0.2176, 0.2019, 0.2307], ["O", 0.6822, 0.1788, 0.0899], ["O", 0.4412, 0.4718, 0.6867], ["O", 0.1273, 0.9738, 0.8495], ["Si", 0.9768, 0.3651, 0.3948], ["Si", 0.5843, 0.1175, 0.5508], ["O", 0.1833, 0.7277, 0.1904], ["O", 0.7551, 0.278, 0.9052], ["O", 0.8441, 0.858, 0.5125], ["O", 0.959, 0.8326, 0.8845], ["O", 0.679, 0.3584, 0.222], ["O", 0.6935, 0.1413, 0.4694], ["Si", 0.8041, 0.378, 0.9778], ["O", 0.0321, 0.303, 0.2854], ["O", 0.4819, 0.4971, 0.9145], ["O", 0.664, 0.83, 0.7482], ["O", 0.1918, 0.898, 0.3459], ["O", 0.19, 0.9747, 0.1468], ["O", 0.3793, 0.7435, 0.8677], ["Si", 0.601, 0.1216, 0.9976], ["Si", 0.1743, 0.9645, 0.4646], ["O", 0.3867, 0.0263, 0.2181], ["O", 0.4912, 0.9357, 0.8405], ["O", 0.5835, 0.7605, 0.9428], ["O", 0.8911, 0.4391, 0.8939], ["O", 0.188, 0.1004, 0.6866], ["O", 0.3116, 0.1384, 0.0481], ["O", 0.1067, 0.2924, 0.0669], ["Hf", 0.6767, 0.2296, 0.7699], ["Si", 0.9069, 0.7858, 0.1995], ["O", 0.7103, 0.4699, 0.0273], ["Hf", 0.4174, 0.3604, 0.5663], ["O", 0.4986, 0.2128, 0.9659], ["O", 0.0374, 0.2245, 0.5994], ["O", 0.1701, 0.776, 0.9309], ["O", 0.8999, 0.4716, 0.3576], ["O", 0.6047, 0.6124, 0.7709], ["O", 0.2813, 0.9374, 0.5459], ["O", 0.1761, 0.2033, 0.8779], ["O", 0.7428, 0.5704, 0.2282], ["O", 0.5247, 0.6604, 0.365], ["Si", 0.2014, 0.5931, 0.2324], ["Si", 0.7565, 0.2562, 0.1705], ["Si", 0.8155, 0.1642, 0.4055], ["Si", 0.5687, 0.9264, 0.7255], ["O", 0.8163, 0.2298, 0.6782], ["O", 0.5091, 0.396, 0.4311], ["Si", 0.4711, 0.9419, 0.1458], ["Si", 0.1772, 0.5196, 0.4698], ["O", 0.3117, 0.4814, 0.4582], ["Si", 0.3858, 0.2515, 0.0309], ["O", 0.4797, 0.8799, 0.6314], ["Si", 0.8468, 0.5874, 0.3156], ["O", 0.8119, 0.8365, 0.2845], ["O", 0.1665, 0.4561, 0.1962], ["O", 0.3375, 0.5709, 0.22], ["Si", 0.4154, 0.9308, 0.5231], ["O", 0.9891, 0.1445, 0.7991], ["O", 0.2267, 0.61, 0.7891], ["Si", 0.0889, 0.843, 0.8428], ["O", 0.8541, 0.3205, 0.0952], ["O", 0.6182, 0.3858, 0.7724], ["O", 0.1561, 0.601, 0.3613], ["O", 0.6446, 0.8332, 0.4252], ["O", 0.5372, 0.5191, 0.1704], ["O", 0.7863, 0.6907, 0.8777], ["O", 0.0837, 0.4162, 0.468], ["Si", 0.8966, 0.7289, 0.9489], ["O", 0.9417, 0.6608, 0.2477], ["O", 0.0136, 0.5662, 0.7474], ["O", 0.651, 0.0942, 0.8753], ["Si", 0.1362, 0.316, 0.1984], ["Si", 0.2637, 0.6795, 0.902], ["Hf", 0.3995, 0.4915, 0.0558], ["O", 0.3046, 0.348, 0.962], ["O", 0.0992, 0.776, 0.7203], ["O", 0.2764, 0.5946, 0.0073], ["Si", 0.7755, 0.7976, 0.412], ["O", 0.9093, 0.0349, 0.6342], ["O", 0.6226, 0.0425, 0.6647], ["O", 0.4793, 0.0511, 0.4915], ["O", 0.5341, 0.8526, 0.2292], ["Si", 0.1668, 0.3193, 0.9471]]}, "structure_after_r2scan": {"lattice_angstrom": [[12.017, 0.116, 0.306], [0.116, 11.061, -0.235], [0.306, -0.235, 12.125]], "sites_fractional": [["O", 0.8228, 0.6642, 0.4128], ["O", 0.8759, 0.3009, 0.4602], ["O", 0.9673, 0.6261, 0.9528], ["Si", 0.5322, 0.7598, 0.3545], ["Si", 0.13, 0.112, 0.8017], ["O", 0.1672, 0.5861, 0.5799], ["O", 0.7792, 0.2045, 0.2954], ["Si", 0.1413, 0.8675, 0.2125], ["Si", 0.9229, 0.9734, 0.5193], ["O", 0.4243, 0.3505, 0.1516], ["Si", 0.013, 0.5045, 0.8847], ["O", 0.1626, 0.1155, 0.4652], ["O", 0.8497, 0.7961, 0.0694], ["Si", 0.1607, 0.2003, 0.579], ["Si", 0.459, 0.8346, 0.9267], ["Si", 0.673, 0.5077, 0.1454], ["Si", 0.6589, 0.7191, 0.8238], ["O", 0.0483, 0.9177, 0.499], ["Si", 0.1331, 0.6222, 0.7063], ["O", 0.4877, 0.2304, 0.5935], ["O", 0.2485, 0.3063, 0.5752], ["O", 0.4277, 0.8053, 0.4346], ["Si", 0.5386, 0.4817, 0.7712], ["Si", 0.2792, 0.0789, 0.1733], ["O", 0.0098, 0.8855, 0.1957], ["O", 0.4091, 0.8535, 0.0535], ["O", 0.1277, 0.4432, 0.9262], ["Hf", 0.4489, 0.4708, 0.3006], ["O", 0.8906, 0.0711, 0.4293], ["Si", 0.9411, 0.1732, 0.6878], ["O", 0.5646, 0.9926, 0.0855], ["O", 0.2293, 0.2032, 0.2387], ["O", 0.6991, 0.1537, 0.1092], ["O", 0.454, 0.4839, 0.6707], ["O", 0.1375, 0.9755, 0.8391], ["Si", 0.9713, 0.3675, 0.3858], ["Si", 0.5681, 0.1201, 0.5544], ["O", 0.1727, 0.7251, 0.183], ["O", 0.7383, 0.2912, 0.9261], ["O", 0.8274, 0.8733, 0.5104], ["O", 0.9573, 0.8498, 0.8857], ["O", 0.6619, 0.3747, 0.201], ["O", 0.687, 0.1564, 0.4934], ["Si", 0.8186, 0.3771, 0.9897], ["O", 0.0305, 0.2792, 0.2884], ["O", 0.4806, 0.4972, 0.8961], ["O", 0.6431, 0.8278, 0.7369], ["O", 0.1842, 0.9086, 0.333], ["O", 0.1952, 0.9736, 0.1378], ["O", 0.3713, 0.759, 0.858], ["Si", 0.6179, 0.1026, 0.0184], ["Si", 0.1688, 0.968, 0.4567], ["O", 0.3856, 0.0129, 0.2272], ["O", 0.4836, 0.9513, 0.8507], ["O", 0.573, 0.7536, 0.9295], ["O", 0.9211, 0.4041, 0.9054], ["O", 0.189, 0.113, 0.6796], ["O", 0.3326, 0.1318, 0.06], ["O", 0.1203, 0.278, 0.0762], ["Hf", 0.6864, 0.2098, 0.7958], ["Si", 0.9021, 0.8022, 0.1898], ["O", 0.7475, 0.5002, 0.0303], ["Hf", 0.4023, 0.3734, 0.552], ["O", 0.5222, 0.2089, 0.9939], ["O", 0.0306, 0.2424, 0.6082], ["O", 0.1584, 0.7707, 0.9257], ["O", 0.9014, 0.4624, 0.318], ["O", 0.6284, 0.5917, 0.7643], ["O", 0.2766, 0.9365, 0.5266], ["O", 0.1936, 0.2076, 0.8782], ["O", 0.736, 0.5917, 0.2324], ["O", 0.5252, 0.6151, 0.3488], ["Si", 0.2022, 0.5959, 0.2376], ["Si", 0.751, 0.2602, 0.1805], ["Si", 0.8037, 0.1838, 0.4225], ["Si", 0.5465, 0.9309, 0.7283], ["O", 0.8208, 0.2361, 0.7044], ["O", 0.4952, 0.3658, 0.4122], ["Si", 0.4725, 0.92, 0.1553], ["Si", 0.1767, 0.5215, 0.4582], ["O", 0.3054, 0.4713, 0.4283], ["Si", 0.4043, 0.2513, 0.0521], ["O", 0.4523, 0.8877, 0.6449], ["Si", 0.8508, 0.5915, 0.2966], ["O", 0.8129, 0.8525, 0.2868], ["O", 0.1585, 0.4545, 0.2103], ["O", 0.3349, 0.5718, 0.2119], ["Si", 0.4104, 0.916, 0.5233], ["O", 0.0008, 0.1573, 0.8037], ["O", 0.2383, 0.6014, 0.7824], ["Si", 0.0856, 0.8434, 0.8405], ["O", 0.8534, 0.315, 0.1045], ["O", 0.5981, 0.3497, 0.7624], ["O", 0.1601, 0.6218, 0.3659], ["O", 0.6415, 0.8062, 0.4159], ["O", 0.5452, 0.5485, 0.1331], ["O", 0.7824, 0.7149, 0.8699], ["O", 0.0726, 0.4282, 0.451], ["Si", 0.886, 0.7454, 0.9448], ["O", 0.9391, 0.6654, 0.221], ["O", 0.0348, 0.5364, 0.756], ["O", 0.6723, 0.068, 0.8981], ["Si", 0.1357, 0.3072, 0.2065], ["Si", 0.2642, 0.6819, 0.8927], ["Hf", 0.4104, 0.5098, 0.0427], ["O", 0.3202, 0.3464, 0.9856], ["O", 0.0957, 0.7651, 0.7225], ["O", 0.2867, 0.6073, 0.9997], ["Si", 0.7749, 0.8018, 0.4077], ["O", 0.9181, 0.0362, 0.6411], ["O", 0.6003, 0.0575, 0.6765], ["O", 0.4942, 0.0246, 0.4851], ["O", 0.5243, 0.8239, 0.2359], ["Si", 0.1845, 0.3202, 0.9646]]}, "run_times": ["r²SCAN and HSE06 on the channel in our DFT code, 2 runs (3 to 12 atoms): 22 to 28 s each on 16 vCPUs (AMD EPYC, Intel Xeon).", "melt, quench and vibrations of the glass with PET-MAD, 6 runs (114 atoms): 2,569 to 2,647 s each on 4 vCPUs (AMD EPYC).", "r²SCAN relaxation of the glass in our DFT code, 6 runs (114 atoms): 123 to 323 s each on 16 vCPUs (AMD EPYC, Intel Xeon).", "levels of the glass in our DFT code, once with HSE06 and twice with dielectric-dependent PBE0, 6 runs (114 atoms): 223 to 369 s each on 16 vCPUs (AMD EPYC, Intel Xeon).", "melt and quench of the film with PET-MAD, 16 runs (135 atoms): 1,842 to 2,416 s each on 4 vCPUs (AMD EPYC).", "relaxation of the sheet on the film with PET-MAD and D3, 16 runs (171 atoms): 439 to 982 s each on 4 vCPUs (AMD EPYC).", "r²SCAN+rVV10 relaxation of the stack in our DFT code, 16 runs (171 atoms): 60 to 138 s each on 16 vCPUs (AMD EPYC, Intel Xeon)."]}